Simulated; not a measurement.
{"formula": "DyScO2Se", "space_group": "P2_1/m", "property": "band gap", "method": {"name": "HSE06, without phonons or spin–orbit coupling", "program": "our DFT code", "known_error": "In our tests on six semiconductors with 4f electrons in the core, HSE06's gap was narrower than the measured one, mostly an edge of absorption, by 0.35 eV on average and by up to 0.6."}, "notes": ["HSE06's band edges were sought on its k-mesh, at points where the ground state's bands lie at or near their edges, and where its own levels pointed to a narrower gap. So a place that symmetry doesn't fix is usually taken from those bands, and is only rough.", "Real 4f levels can lie within the gap, and absorb light below it.", "Coordinates of k are in the reciprocal axes of the conventional cell.", "The remaining notes are on the crystal's structure and ground state.", "Dy is calculated as trivalent, with its 4f electrons held in the core, so their moment and levels are left out. Its PAW file is pslibrary's, regenerated with an added f projector that was set by agreement with VASP."], "structure": {"cell": {"a": 6.366, "b": 3.928, "c": 7.31, "beta": 110.51}, "sites": [["Dy", "2e", 0.1878, 0.25, 0.4335], ["Sc", "2e", 0.1572, 0.25, 0.9264], ["O", "2e", 0.9706, 0.25, 0.1049], ["O", "2e", 0.9863, 0.25, 0.6329], ["Se", "2e", 0.5339, 0.25, 0.2549]], "relaxed_in": "r²SCAN", "starting_structure": "a calculated one from the Alexandria database"}, "values": {"band_gap_eV": 3.24, "gap_type": "indirect", "valence_top_at": "Γ", "conduction_bottom_at": "near k = (0.5, 0.45, −0.5)", "least_direct_gap_eV": 3.8, "least_direct_gap_at": "zone-boundary point k = (0.5, 0, 0)"}, "ground_state": {"method": "r²SCAN", "program": "our DFT code", "energy_above_hull_meV_per_atom": 0, "band_gap_eV": 2.7, "magnetic_order_without_4f_moments": "none"}, "run_times": {"this_property": ["Our DFT code, HSE06 single point with band energies (10 atoms, 54 k-points, bands at 6 k-points): 56 s on 16 vCPUs (AMD EPYC)."]}}